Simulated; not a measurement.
{"step": "IrO(cod)* → IrO* + cod*", "abbreviations": {"cod": "1,5-cyclooctadiene, C8H12"}, "face": "Ir(111)", "about": "Part of a network of reactions for the thermal atomic layer deposition of Ir on itself. The slab was cut from the crystal at rev-vdW-DF2's lattice (a = 3.859 Å), and is 11.1 Å thick, with its lowest 67% of atoms held. In rev-vdW-DF2's tests of this slab with Cl, CO and an adatom, a finer k-mesh than the energies' moved an energy of adsorption by up to 0.02 eV (1.0%), a wider cell (where the site was the same) by 0.05 eV (2.3%), and more held layers by 0.06 eV (2.9%), where the percentages are of those energies' mean size.", "method": "Plane-wave PAW DFT in our DFT code. rev-vdW-DF2 made the structures and vibrations, from starts that learned potentials proposed, and r²SCAN+rVV10, optB88-vdW and RPBE are single points on those structures. optB88-vdW is close kin to rev-vdW-DF2, so their agreement shows little, and RPBE has no dispersion, so it binds large fragments too weakly. A star marks what is adsorbed. Each fragment is alone in its cell on a clean face, where a film that grows is crowded and rough. Energies are electronic, with no zero-point energy unless they say so. The slab is Ir150, with its lowest 100 atoms held, in a cell of 1.61 nm² by 30 Å, with a dipole correction. Its k-mesh is 2×2 shifted for structures and 3×3 shifted for energies, which are extrapolated from a Gaussian smearing of 0.2 eV. Each energy had a search for lower electronic states. rev-vdW-DF2's also tested for a magnet, and the other methods have spin only where it found one. Wavenumbers are with the slab held still, so by the reduced mass the stretch of a bond to one of its atoms is too low, by up to about half where that atom is much the lighter. Reactants and products are each at their lowest found, and apart, from runs that aren't among those timed here. Atoms count as bonded within 1.22 times the sum of their covalent radii plus 0.1 Å, and hollows of different stacking aren't told apart.", "search": "The learned potential PET-MAD began 64 scans, and refined the lowest, which it also tried at 24 other places. Another learned potential climbed from 32 copies of the lowest tops. DFT tried 5 of the lowest paths, and a lower one may exist. Moves between sites and conformers are taken to be faster than the step. One calculator jumped between all these structures, which is the likely cause of any warning on its trajectory's energy.", "known_errors": ["Against 15 barriers of small molecules on Ru, Rh, Ir and NiAl, derived from measurements (three are those of functionals that match molecular beams, one of them RPBE), the mean absolute error was 0.41 eV (46% of the mean size) in rev-vdW-DF2, 0.50 (55%) in r²SCAN+rVV10, 0.35 (39%) in optB88-vdW and 0.16 (18%) in RPBE. On average rev-vdW-DF2 put the 7 from the gas 0.56 eV (77%) too low, the 5 splittings on the surface 0.29 eV (31%) too low and the 3 recombinations 0.28 eV (22%) too high. In rev-vdW-DF2, 29 differences between them of over 0.2 eV (0.87 on average) were 58% off, and 86% had the right sign. So rev-vdW-DF2 missed our pass mark (0.2 eV and 25%, with differences under 50% off and 85% right in sign). RPBE met it. Trends between faces are barely tested. No measured case had a halogen, a precursor or a large ligand, or was on Mo or a silicide.", "In all 26 whole reactions that were checked against tabulated enthalpies (of metal halides, carbonyls and RuO₄), all four methods put the way from the gaseous precursor to the film too far uphill, by a mean 1.6 to 1.9 eV a molecule (47% to 57% of the mean size). Their spread doesn't show this error, and how it's shared among the steps is unknown.", "A random 162 steps were searched again on PET-MAD alone, about three times as hard and from another seed. In rev-vdW-DF2 its top was over 0.1 eV lower (about 14% of a typical barrier) in 24, and that much higher in 11. Only 10 of the lower ones were converged saddles that lead to the products, and those were at most 0.5 eV lower.", "As a test of the program alone, VASP made r²SCAN+rVV10 single points on the same structures for 1099 steps of smaller fragments without spin. Its barriers differed from our DFT code's by a mean 0.004 eV (0.6% of their mean size), and by at most 0.03."], "outcome": "The top is a saddle that was converged on DFT's forces, with a negative curvature along its mode. DFT relaxations from its two sides gave the structures before and after it. Those could stop at 0.05 eV/Å, so either may be a shelf and no true minimum.", "top_above_the_reactants_eV": {"r²SCAN+rVV10": 2.1, "optB88-vdW": 1.76, "RPBE": 1.52}, "reaction_energy_eV": {"rev-vdW-DF2": 0.11, "r²SCAN+rVV10": 0.05, "optB88-vdW": 0.2, "RPBE": 0.54, "range": "0.49 eV, 218% of their mean size (0.15 eV without RPBE)", "signs": "agree"}, "rates": {"about": "By transition-state theory, at kT/h over the highest in free energy of the top and the two sides, with no tunnelling, diffusion or count of equivalent paths. Where two fragments meet, a constant is per site, and is to be multiplied by both coverages. The adsorbate's atoms vibrate harmonically on a rigid slab, with imaginary modes and those under 50 cm⁻¹ raised to that, which understates the entropy of what is loosely bound.", "°C": [200, 300, 400], "forward": {"rev-vdW-DF2_zero_point_change_to_the_top_eV": -0.07, "rev-vdW-DF2_prefactor_over_the_top_at_300_°C_per_s": "2.0e+14", "log10_rate_constant_per_s": {"rev-vdW-DF2": [-5.4, -1.9, 0.6], "r²SCAN+rVV10": [-7.4, -3.5, -0.8], "optB88-vdW": [-3.8, -0.6, 1.7], "RPBE": [-1.3, 1.5, 3.5], "range": [6.1, 5.0, 4.3], "range_without_RPBE": [3.6, 2.9, 2.5]}}, "backward": {"rev-vdW-DF2_zero_point_change_to_the_top_eV": 0.01, "rev-vdW-DF2_prefactor_over_the_top_at_300_°C_per_s": "3.1e+14", "log10_rate_constant_per_s": {"rev-vdW-DF2": [-4.9, -1.5, 1.0], "r²SCAN+rVV10": [-7.5, -3.6, -0.8], "optB88-vdW": [-2.4, 0.7, 2.8], "RPBE": [3.9, 5.8, 7.2], "range": [11.4, 9.4, 8.0], "range_without_RPBE": [5.1, 4.3, 3.6]}}}, "in_rev-vdW-DF2": {"apart": {"IrO(cod)*": "Ir to 3 Ir; O to 2 Ir", "IrO*": "Ir to 3 Ir", "cod*": "C to 1 Ir (×4)"}, "along_the_path": {"before": {"eV_against_the_top_on_the_structures_mesh": -1.81, "parting_Ir1–C4_Å": 2.1, "bonded": "Ir to 2 Ir; O to 1 Ir"}, "top": {"eV_against_the_top_on_the_structures_mesh": 0.0, "parting_Ir1–C4_Å": 2.49, "bonded": "Ir to 3 Ir"}, "after": {"eV_against_the_top_on_the_structures_mesh": -0.52, "parting_Ir1–C4_Å": 3.8, "bonded": "Ir to 3 Ir"}}, "at_the_top": {"bonds_to_the_slab_Å": {"Ir1–Ir(s)": [2.46, 2.5, 2.71]}, "own_bonds_Å": {"Ir1–C4": 2.49, "C2–C4": 1.38, "C4–C6": 1.5, "C6–C9": 1.54, "C9–C12": 1.5, "C12–C14": 1.34, "C14–C16": 1.49, "C2–C19": 1.5, "C16–C19": 1.54, "Ir1–O22": 1.75}, "bader_charge_e": 0.21, "bader_charges_e": {"Ir1": 0.62, "C2": -0.06, "C4": -0.08, "C6": 0.05, "C9": 0.06, "C12": -0.03, "C14": -0.04, "C16": 0.03, "C19": 0.05, "O22": -0.65}, "work_function_eV": {"clean": 5.75, "with_it": 4.92}, "d_band_centre_of_the_bonded_atoms_when_clean_eV": -2.13, "moment_of_the_cell_μB": 0.21, "largest_move_of_a_slab_atom_Å": 0.13, "wavenumbers_cm-1": "122i 39 39 50 65 72 89 120 134 154 167 184 243 249 283 320 375 461 486 641 655 715 728 779 803 821 829 860 885 943 966 977 984 1008 1051 1085 1143 1169 1183 1221 1237 1251 1279 1302 1328 1340 1351 1373 1388 1403 1427 1467 1530 1643 2648 2907 2920 2922 2933 2960 2970 2978 3010 3010 3015 3059", "structure_Å": "Ir1 0.00 0.00 2.01; C2 2.16 1.15 3.24; H3 2.83 0.92 2.40; C4 1.64 0.05 3.88; H5 2.01 -0.93 3.54; C6 0.95 0.01 5.22; H7 0.20 -0.79 5.19; H8 1.71 -0.31 5.96; C9 0.29 1.31 5.73; H10 -0.24 1.06 6.66; H11 1.07 2.03 6.02; C12 -0.69 1.94 4.78; H13 -1.72 1.62 4.88; C14 -0.42 2.84 3.82; H15 -1.27 3.22 3.23; C16 0.90 3.41 3.41; H17 0.85 3.59 2.31; H18 1.04 4.42 3.84; C19 2.17 2.58 3.68; H20 2.43 2.63 4.74; H21 2.99 3.08 3.13; O22 -1.08 -0.62 3.23; Ir(s) -1.63 -0.91 0.05; Ir(s) 1.19 -0.95 0.08; Ir(s) -0.26 1.54 0.06"}}, "notes": ["Whatever has over nine atoms other than H is in a wider cell than the rest. Each energy is taken against its own cell's clean slab."], "run_times": ["a search for a fragment's poses with the learned potential PET-MAD (172 atoms): 540 s on 16 vCPUs (AMD EPYC).", "a search for a step's saddles with the learned potential PET-MAD (172 atoms): 6,377 s on 16 vCPUs (AMD EPYC).", "rev-vdW-DF2 search for a saddle and its ends in our DFT code, with the learned potential PET-MAD choosing the steps, 3 runs (172 atoms): 5,270 to 22,533 s each on 16 vCPUs (AMD EPYC).", "rev-vdW-DF2 relaxation of a slab in our DFT code (150 atoms): 177 s on 16 vCPUs (AMD EPYC).", "a run of our DFT code that needed more memory (150 atoms): 260 s on 16 vCPUs (AMD EPYC).", "rev-vdW-DF2 single point on a slab in our DFT code, with a search for lower electronic states, 2 runs (150 to 172 atoms): 962 to 3,295 s each on 32 vCPUs (AMD EPYC, Intel Xeon).", "r²SCAN+rVV10 single point on a slab in our DFT code, with a search for lower electronic states (150 atoms): 475 s on 16 vCPUs (AMD EPYC).", "optB88-vdW single point on a slab in our DFT code, with a search for lower electronic states (150 atoms): 189 s on 16 vCPUs (AMD EPYC).", "RPBE single point on a slab in our DFT code, with a search for lower electronic states (150 atoms): 123 s on 16 vCPUs (AMD EPYC).", "rev-vdW-DF2 single point on a slab in our DFT code, with a search for lower electronic states (150 atoms): 111 s on 16 vCPUs (AMD EPYC).", "searches for saddles and their ends with a learned potential, and not DFT (172 atoms): 36 s on one shared H100.", "rev-vdW-DF2 relaxation of a held top in our DFT code, with the learned potential PET-MAD choosing the steps, 2 runs (172 atoms): 397 to 470 s each on 16 vCPUs (AMD EPYC).", "r²SCAN+rVV10 single point on a slab in our DFT code, with a search for lower electronic states (172 atoms): 1,055 s on 32 vCPUs (Intel Xeon).", "optB88-vdW single point on a slab in our DFT code, with a search for lower electronic states (172 atoms): 1,564 s on 32 vCPUs (Intel Xeon).", "RPBE single point on a slab in our DFT code, with a search for lower electronic states (172 atoms): 1,725 s on 32 vCPUs (Intel Xeon).", "rev-vdW-DF2 force constants of an adsorbate by finite differences in our DFT code, 4 runs (172 atoms): 5,638 to 8,855 s each on 16 vCPUs (AMD EPYC, Intel Xeon)."]}